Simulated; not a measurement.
{"formula": "NdGeBO5", "space_group": "P2_1/c", "property": "effective masses", "method": {"name": "r²SCAN without spin–orbit coupling or phonons, as the bare bands' conductivity masses, averaged over each edge's carriers at 300 K", "program": "Our DFT code and BoltzTraP2 26.3.1"}, "notes": ["A carrier's mass is the harmonic mean over directions.", "The distance to the next band is the least at one k-point, among the states within 0.1 eV of the edge.", "Real 4f levels, which are left out, can lie within the gap, and then take the place of a band edge.", "Coordinates of k are in the reciprocal axes of the conventional cell.", "The remaining notes are on the crystal's structure and ground state.", "Nd is calculated as trivalent, with its 4f electrons held in the core, so their moment and levels are left out. Its PAW file is pslibrary's, regenerated with an added f projector that was set by agreement with VASP.", "The gap in r²SCAN is usually too narrow, but the 4f levels that are left out, above all Pr's and Tb's, can really lie inside a wide gap, and make the real one narrower still."], "caution": "Some of these results are doubtful; see the notes after them.", "values": {"electron_mass_mₑ": 0.53, "electron_masses_by_direction_mₑ": {"at 7° from c": 0.43, "along b": 0.55, "at 7° from the normal to the bc plane": 0.66}, "electron_density_of_states_mass_mₑ": 0.53, "effective_density_of_conduction_states_at_300_K_per_cm3": 9.6e+18, "conduction_bottom_at": "Γ", "distance_to_the_next_conduction_band_eV": 0.58, "hole_mass_mₑ": 7.8, "hole_masses_by_direction_mₑ": {"at 9° from the normal to the bc plane": 4.0, "at 9° from c": 10, "along b": 24}, "hole_density_of_states_mass_mₑ": 10, "effective_density_of_valence_states_at_300_K_per_cm3": 8e+20, "valence_top_at": "zone-boundary point k = (0.5, 0, 0)", "distance_to_the_next_valence_band_eV": 0.0}, "structure": {"cell": {"a": 4.974, "b": 7.616, "c": 10.059, "beta": 91.95}, "sites": [["Nd", "4e", 0.0057, 0.1085, 0.18], ["Ge", "4e", 0.4728, 0.7342, 0.5757], ["B", "4e", 0.4553, 0.0963, 0.6689], ["O", "4e", 0.2239, 0.5892, 0.528], ["O", "4e", 0.266, 0.6048, 0.8113], ["O", "4e", 0.2985, 0.1596, 0.7963], ["O", "4e", 0.3323, 0.5794, 0.1495], ["O", "4e", 0.3386, 0.2142, 0.5637]], "relaxed_in": "r²SCAN", "starting_structure": "a measured one from the Crystallography Open Database"}, "ground_state": {"method": "r²SCAN", "program": "our DFT code", "energy_above_hull_meV_per_atom": 2, "magnetic_order_without_4f_moments": "none"}, "notes_on_the_results": {"on_the_method": {"known_error": "We have no test on bands as narrow as its holes', whose masses depend strongly on the functional, and whose real carriers often hop as small polarons."}}, "run_times": {"this_property": ["Our DFT code, r²SCAN single point with band energies, 6 runs (32 atoms, 30 k-points): from 13 s (bands at 40 k-points) to 52 s (bands at 320 k-points) on 16 vCPUs, summing to 3.2 min.", "BoltzTraP2, band interpolation and Boltzmann transport (32 atoms, 9 bands, 602 irreducible k-points): 22 s on 4 vCPUs (Intel Xeon).", "Together these used 53 vCPU-minutes."]}}